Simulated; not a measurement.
{"formula": "Rb5TaTl2As4", "space_group": "Pnma", "property": "relaxed structure and formation energy", "method": {"name": "r²SCAN+rVV10", "program": "dft"}, "notes": ["A learned potential took the relaxation's first steps, and DFT finished it. No distortion of lower symmetry was looked for, except any that an order of spins or orbitals brings, so the crystal may be unstable against one.", "The values with spin–orbit coupling rest on a further run, with no atom moved. All the others leave it out.", "The hull is built from a list of measured and predicted phases of these elements, in the same method. Most of those were relaxed by a learned potential and then loosely by DFT, which in a few left the potential's cell as it was.", "In our tests the cohesive energies of 22 transition metals missed by 0.4 eV per atom on average, and a compound carries its elements' errors in proportion.", "Without spin–orbit coupling, which lowers free atoms of Tl, Pb, Bi and Po, the cohesive energy is too high.", "A label such as Rb1 counts that element's sites, in the structure's order.", "The formation energy is relative to bcc Rb, bcc Ta, hcp Tl and grey As.", "Our list of phases has no other structure of this formula, so none was compared.", "The gap in r²SCAN+rVV10 is typically 20 to 30% too narrow, by our tests."], "values": {"formation_energy_eV_per_atom": -0.578, "energy_above_hull_meV_per_atom": 0, "cohesive_energy_eV_per_atom": 3.03, "band_gap_eV": 1.79, "gap_is_direct": false, "least_direct_gap_eV": 1.82, "density_g_per_cm3": 5.35, "volume_Å3_per_atom": 34.05, "magnetic_order": "none", "formation_energy_with_spin_orbit_eV_per_atom": -0.579, "band_gap_with_spin_orbit_eV": 1.72, "least_direct_gap_with_spin_orbit_eV": 1.74, "dimensions_of_bonding": 3, "is_polar": false, "nearest_neighbours_Å": {"Ta–As": 2.46, "Tl–As": 2.74, "Rb–As": 3.35, "Rb–Tl": 3.55}, "neighbours": {"Rb1": "2 Tl at 3.55 and 3.90 Å, 5 As (1 at 3.71, 2 at 3.88 and 2 at 3.91 Å), 1 Ta at 3.82 Å and 4 Rb (2 at 3.92 and 2 at 4.14 Å)", "Rb2": "5 As at 3.51 to 4.03 Å, 2 Tl at 3.67 and 3.71 Å and 4 Rb at 3.76 to 4.14 Å", "Rb3": "5 As at 3.35 to 3.71 Å and 1 Tl at 3.64 Å [1 more As at 4.09 Å]", "Ta": "4 As (1 at 2.46, 2 at 2.49 and 1 at 2.51 Å), 2 Tl at 3.38 and 3.55 Å and 3 Rb at 3.82 Å [TaAs₄ tetrahedron, angles 105 to 111°]", "Tl1": "2 As at 2.74 and 2.91 Å (88° apart), 1 Ta at 3.55 Å and 3 Rb (1 at 3.55 and 2 at 3.64 Å)", "Tl2": "3 As (2 at 2.84 and 1 at 3.35 Å, the nearest two 90° apart), 1 Ta at 3.38 Å and 5 Rb (2 at 3.67, 2 at 3.71 and 1 at 3.90 Å)", "As1": "1 Ta at 2.51 Å, 1 Tl at 2.74 Å (Ta–As–Tl 85°) and 6 Rb (2 at 3.35, 2 at 3.56 and 2 at 3.71 Å)", "As2": "1 Ta at 2.46 Å, 2 Tl at 2.91 and 3.35 Å and 5 Rb (2 at 3.49, 2 at 3.51 and 1 at 3.71 Å)", "As3": "1 Ta at 2.49 Å, 1 Tl at 2.84 Å (Ta–As–Tl 79°) and 7 Rb at 3.55 to 4.03 Å"}, "lowest_mixture_of_other_formulas": [{"formula": "Rb7TaAs4", "space_group": "Pmn2_1", "share_of_atoms": 0.5, "formation_energy_eV_per_atom": -0.592, "structure_is_by_analogy": true}, {"formula": "RbTl2As", "space_group": "P2_1/m", "share_of_atoms": 0.333, "formation_energy_eV_per_atom": -0.296, "structure_is_by_analogy": true}, {"formula": "RbAs", "space_group": "P2_12_12_1", "share_of_atoms": 0.083, "formation_energy_eV_per_atom": -0.577, "structure_is_from": "the Materials Project"}, {"formula": "TaAs", "space_group": "I4_1md", "share_of_atoms": 0.083, "formation_energy_eV_per_atom": -0.661, "structure_is_from": "the Materials Project"}], "energy_above_that_mixture_meV_per_atom": -80}, "structure": {"cell": {"a": 19.159, "b": 11.066, "c": 7.708}, "sites": [["Rb", "4c", 0.0216, 0.25, 0.1027], ["Rb", "8d", 0.078, 0.0254, 0.6962], ["Rb", "8d", 0.2483, 0.5511, 0.4801], ["Ta", "4c", 0.3369, 0.25, 0.5831], ["Tl", "4c", 0.1855, 0.25, 0.3185], ["Tl", "4c", 0.4463, 0.25, 0.9277], ["As", "4c", 0.2103, 0.25, 0.6685], ["As", "4c", 0.3355, 0.25, 0.2633], ["As", "8d", 0.102, 0.5682, 0.198]], "relaxed_in": "r²SCAN+rVV10", "before_relaxation": {"source": "a calculated one from the Materials Project", "space_group": "Pnma", "cell": {"a": 19.333, "b": 11.189, "c": 7.854}, "sites": [["Rb", "4c", 0.0213, 0.25, 0.1073], ["Rb", "8d", 0.0782, 0.0252, 0.6933], ["Rb", "8d", 0.2486, 0.5536, 0.4799], ["Ta", "4c", 0.3367, 0.25, 0.5827], ["Tl", "4c", 0.1875, 0.25, 0.3222], ["Tl", "4c", 0.4459, 0.25, 0.9209], ["As", "4c", 0.211, 0.25, 0.6668], ["As", "4c", 0.336, 0.25, 0.268], ["As", "8d", 0.1028, 0.5702, 0.1969]]}}, "notes_on_the_results": {"notes": ["Through its 4 As, Ta shares edges with 2 Tl, and a corner with 1 Tl. Through its 2 As, Tl1 shares an edge with 1 Ta, and a corner with 1 Tl (Tl–As–Tl 138°). Through its 3 As, Tl2 shares an edge with 1 Ta, and corners with 1 Ta and 1 Tl (Tl–As–Tl 138°). That count leaves out Rb.", "The relaxed crystal is itself among the listed phases, one from the Materials Project, and the Materials Project or the COD lists a sample in its space group.", "No moments survive from a start with parallel spins.", "The band gap is indirect, from the zone-boundary point k = (0, 0.5, 0) to the zone-boundary point k = (0, 0.5, 0.5). The least direct gap lies at the zone-boundary point k = (0, 0.5, 0.5). Here k is in the reciprocal axes of the conventional cell."], "on_the_method": {"known_error": "On compounds with a large volume per atom in our tests, it missed measured formation enthalpies by 0.06 eV per atom and volumes by 1.7% on average. Its competing phases and elements may have used any of our builds. Put on one zero, their energies agreed within 0.13 meV per atom in nine of ten, but about one magnetic run in fifty ended in another state."}}, "run_times": {"relaxation_and_ground_state": ["The learned potential PET-MAD, first guess at the structure, which DFT may not use (48 atoms): 15 s on 4 vCPUs (Intel Xeon).", "r²SCAN+rVV10 single point, 3 runs (48 atoms): from 23 s (6 k-points) to 2.5 min (6 k-points, spin-polarised) on 4 vCPUs (Intel Xeon), summing to 3.7 min.", "r²SCAN+rVV10 relaxation (48 atoms, 6 k-points, 9 steps): 6.7 min on 4 vCPUs (AMD EPYC 7R43).", "r²SCAN+rVV10 single point with band energies, 2 runs (48 atoms, 6 k-points): 16 s (bands at 10 k-points) and 45 s (bands at 29 k-points) on 16 vCPUs (AMD EPYC).", "r²SCAN+rVV10 single point with band energies (48 atoms, 6 k-points, bands at 35 k-points): 4 s on one H100 GPU.", "r²SCAN+rVV10+SOC single point with band energies (48 atoms, 6 k-points, bands at 12 k-points): 2.7 min on 16 vCPUs (Intel Xeon).", "Together these used 1.7 vCPU-hours and 4 s of an H100."]}}